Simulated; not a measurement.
{"formula": "Ca5Al6O14", "space_group": "Cmc2_1", "property": "lattice thermal conductivity", "of": {"temperature_K": 300}, "method": {"name": "the phonons' Boltzmann equation with three-phonon, four-phonon and isotope scattering, and wave-like tunnelling between branches, on forces from r²SCAN", "program": "The DFT code, phono3py 4.13 and FourPhonon 1.3, with our own scripts for the force constants", "known_error": "Our test against measurement left out runs that failed such a check."}, "notes": ["An element's sites are numbered in the order in which the structure lists them.", "Wavevectors q are in the reciprocal axes of the conventional cell.", "The remaining notes are on the crystal's structure and ground state.", "The gap in r²SCAN is typically 20 to 30% too narrow, by our tests."], "caution": "Some of these results are doubtful; see the notes after them.", "structure": {"cell": {"a": 11.265, "b": 10.978, "c": 10.284}, "sites": [["Ca", "4a", 0, 0.0246, 0], ["Ca", "8b", 0.1417, 0.3182, 0.0423], ["Ca", "8b", 0.1586, 0.3936, 0.4917], ["Al", "4a", 0, 0.201, 0.3018], ["Al", "4a", 0, 0.4988, 0.7784], ["Al", "8b", 0.1434, 0.1459, 0.7325], ["Al", "8b", 0.2442, 0.0985, 0.2657], ["O", "4a", 0, 0.1272, 0.6737], ["O", "4a", 0, 0.1987, 0.1328], ["O", "4a", 0, 0.3544, 0.3527], ["O", "4a", 0, 0.4929, 0.1093], ["O", "8b", 0.1271, 0.4358, 0.8562], ["O", "8b", 0.1263, 0.1317, 0.3702], ["O", "8b", 0.1593, 0.1488, 0.9015], ["O", "8b", 0.2152, 0.2766, 0.6656], ["O", "8b", 0.2261, 0.0249, 0.6565]], "relaxed_in": "r²SCAN", "starting_structure": "a measured one from the Crystallography Open Database"}, "values": {"conductivity_W_per_m_K": null}, "ground_state": {"method": "r²SCAN", "program": "dft", "energy_above_hull_meV_per_atom": 0, "magnetic_order": "none"}, "notes_on_the_results": {"notes": ["The conductivity isn't settled, since the mesh of phonons is too coarse for it.", "The solution itself came to 3.00 W/(m K), as a mean over directions. That and the figures below may be far off, and count as no values. The force constants were fitted to the forces in 70 randomly displaced supercells, with Born charges found by perturbation theory with r²SCAN.", "By direction, the solution came to 2.82 W/(m K) along a, 2.87 along b and 3.32 along c.", "The heat capacity is 2.31 MJ/(m³ K). In displacements as large as classical thermal motion's, the cubic forces are 15% of the harmonic ones. The strongest bonds set that figure, which says little of a loosely held atom. Over all the modes, most of which carry little heat, the phonons' widths are on average 2.3% of their frequencies. Four-phonon collisions make 9% of the scattering of those that carry the heat.", "Half of the heat is carried by phonons below 61 cm⁻¹, and nine tenths below 247, in a spectrum that reaches 942. Half is carried by free paths of over 28 nm, in modes that hold 0.33% of the heat capacity. Half is carried by phonons that are faster than 3.8 km/s, and half by those that live longer than 5.9 ps. These medians follow whichever modes still carry the heat, so more scattering can raise them.", "By frequency, in steps of 50 cm⁻¹ from zero, the shares of the heat are 18, 60, 6, 4, 2, 2, 1, 1 and 1%, with 4% above 450. By branch, counted from the lowest at each wavevector, the first 6 carry 16, 29, 21, 2, 5 and 5%, and the other 144 together 23%.", "These are the 8 modes with the largest shares of the heat on this mesh of 90 wavevectors, each with its number of equivalent wavevectors, its frequency, speed and lifetime, and their joint share: branch 3 at q = (0, 0, 1/5), ×2, 52 cm⁻¹, 7.8 km/s, 25 ps, 11.7%; branch 2 at q = (1/3, 0, 1/5), ×4, 50 cm⁻¹, 4.6 km/s, 16 ps, 7.8%; branch 2 at q = (0, 1/3, 1/5), ×4, 55 cm⁻¹, 4.3 km/s, 14 ps, 6.3%; branch 5 at q = (0, 1/3, 0), ×2, 79 cm⁻¹, 6.6 km/s, 5.9 ps, 3.8%; branch 6 at q = (0, 1/3, 1/5), ×4, 89 cm⁻¹, 5.9 km/s, 4.4 ps, 3.5%; branch 3 at q = (1/3, 0, 0), ×2, 76 cm⁻¹, 6.6 km/s, 5.5 ps, 3.3%; branch 2 at q = (0, 0, 1/5), ×2, 28 cm⁻¹, 4.2 km/s, 22 ps, 3.1%; branch 3 at q = (1/3, 0, 1/5), ×4, 82 cm⁻¹, 5.7 km/s, 3.5 ps, 2.5%. The modes nearest Γ also stand for the longer waves that the mesh misses, so their shares, and those of the lowest frequencies, depend on the mesh.", "It would be 8% higher without four-phonon scattering, the same with one isotope of each element, and the same by relaxation times, which treat every collision as resisting the flow. Tunnelling between modes gives 29% of it, or 0.86 W/(m K), which is left out of the shares of the heat above. Our own correction for the longest sound waves, which phono3py's mesh samples poorly, gives 15% of the conductivity. In grains of 100 nm, whose walls scatter every phonon, it is 2.37 W/(m K), or 79% as much. Of the heat in those grains, tunnelling aside, half is carried below 76 cm⁻¹ and nine tenths below 344, and the lowest three branches carry 56%. With the bulk crystal's tunnelling, the conductivity within such a grain is 2.45 W/(m K) along a, 2.42 along b and 2.25 along c. Tunnelling isn't calculated again for the mean values without four-phonon scattering, with one isotope of each element and in grains, but is held at 0.86 W/(m K).", "By the fitted force constants, the lowest optical mode at Γ is 68 cm⁻¹, moving the atoms mostly along a, with 44% of its kinetic energy on Ca (25% on Ca3 and 14% on Ca2), 31% on O and 25% on Al; and the lowest mode of the waves that double the cell, at q = (0, 0, 1/2), is 44 cm⁻¹, moving the atoms mostly along a, with 38% of its kinetic energy on Ca (16% on Ca2 and 15% on Ca3), 36% on O and 26% on Al.", "A separate calculation of its harmonic spectrum, by frozen waves, found no imaginary mode at its own wavevectors."]}, "run_times": {"this_property": ["Drawing of randomly displaced supercells: 9 s on 4 vCPUs (AMD EPYC).", "r²SCAN single point, 74 runs: from 12 s (200 atoms, 1 k-point) to 72 s (250 atoms, 4 k-points) on 16 vCPUs (AMD EPYC), summing to 38 min.", "r²SCAN DFPT permittivity and Born charges with their ground state (50 atoms, 16 k-points, further k-points of its own for the field's response): 4.5 min on 4 vCPUs (AMD EPYC 7R13).", "phono3py and FourPhonon, phonon Boltzmann transport with three-phonon scattering and randomly sampled four-phonon processes, after a fit of force constants to given forces (50 atoms, 90 three-phonon q-points): 21 min on 16 vCPUs (Intel Xeon).", "Together these used 16 vCPU-hours."]}}